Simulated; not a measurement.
{"formula": "GaAlSbAs", "space_group": "R3m", "property": "surface energy and work function", "of": {"face": "(0 0 0 1)", "terminations": ["Ga, with As at 0.76 Å beneath it as cut", "Sb, with Al at 0.98 Å beneath it as cut"]}, "method": {"name": "r²SCAN+rVV10 on a slab", "program": "dft", "known_error": "In our r²SCAN tests, work functions were 0.2 eV too low on average and up to 0.7 (37 faces of 16 crystals), and five elements' mean surface energies within 21% of measurement; compounds' are untested."}, "notes": ["The surface stress is rough: in our test on one face of a metal, it went from 0.8 to 1.9 N/m with the mesh and the thickness.", "The cut breaks 6.6 Ga–Sb (2.64 Å) bonds per nm², for the two new faces together.", "The slab's two sides differ, so its energy and stress are their means, and any pair of numbers is in the order of the terminations.", "The slab is bare and stoichiometric. A learned potential (PET-OMat) chose its cut and starting positions, from which r²SCAN+rVV10 relaxed it, with its middle held. A reconstruction may have been missed, and no other thickness was tried.", "The values leave out spin–orbit coupling."], "caution": "The crystal's structure or ground state is in some doubt; see the notes after the results.", "structure": {"cell": {"a": 4.178, "c": 20.489}, "sites": [["Ga", "3a", 0, 0, 0], ["Al", "3a", 0, 0, 0.4901], ["Sb", "3a", 0, 0, 0.8712], ["As", "3a", 0, 0, 0.3704]], "relaxed_in": "r²SCAN+rVV10", "starting_structure": "a calculated one from the Alexandria database", "slab": {"atoms": 8, "thickness_A": 13.7, "surface_cell": {"a": 4.18, "b": 4.18, "gamma": 120.0}}}, "values": {"mean_surface_energy_J_per_m2": 1.19, "work_function_eV": [3.57, 5.96], "mean_tensile_surface_stress_averaged_over_directions_N_per_m": 1.4, "outer_atoms_move_out_from_slab_middle_A": [{"Ga": -0.08}, {"Sb": 0.27}]}, "ground_state": {"method": "r²SCAN+rVV10", "program": "dft", "energy_above_hull_meV_per_atom": 104, "magnetic_order": "none"}, "notes_on_the_results": {"notes": ["The remaining notes are on the crystal's structure and ground state.", "The ground state's bands, in r²SCAN+rVV10, touch or overlap only slightly, and that functional can close a real gap."]}, "run_times": {"this_property": ["The learned potential PET-OMat, first guess at the structure, which DFT may not use (4 atoms): 11 s on 4 vCPUs (AMD EPYC).", "The learned potential PET-OMat, screening and relaxations of candidate slabs, 3 runs (at most 112 atoms): from 37 s (1 face) to 4.2 min (12 faces) on 16 vCPUs (AMD EPYC), summing to 6.0 min.", "r²SCAN+rVV10 relaxation in a fixed cell, 3 runs (cell with vacuum): from 11 s (8 atoms, 81 k-points, 5 steps) to 58 s (32 atoms, 25 k-points, 5 steps) on 16 vCPUs (AMD EPYC), summing to 1.9 min.", "r²SCAN+rVV10 single point, 3 runs: from 37 s (8 atoms, 1,064 k-points) to 94 s (32 atoms, 56 k-points, cell with vacuum) on 16 vCPUs (AMD EPYC), summing to 3.7 min.", "r²SCAN+rVV10 single point, 3 runs: from 19 s (8 atoms, 169 k-points, cell with vacuum) to 51 s (4 atoms, 2,048 k-points) on 4 vCPUs (AMD EPYC), summing to 1.9 min.", "r²SCAN+rVV10 single point with band energies, 2 runs (bands at 20 k-points, cell with vacuum): 92 s (32 atoms, 56 k-points) and 1.7 min (28 atoms, 64 k-points) on 16 vCPUs (AMD EPYC).", "Together these used 4.1 vCPU-hours.", "These runs were for 3 cuts of its faces together."]}}